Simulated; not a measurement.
{"formula": "CdGeN2", "space_group": "I-42d", "property": "point defect", "of": {"defect": "Mn on Ge's site"}, "method": {"name": "r²SCAN supercell at one k-point, searched from several starting structures in PBEsol, relaxed in VASP, given its energies by single points in our DFT code, corrected for its size, and set against HSE06's band edges", "program": "VASP 6.6.1 for the supercells' structures, with our DFT code for their energies, our DFT code for the band edges and the permittivity, and pydefect 0.10.1 for the correction", "known_error": "Twenty-nine levels of Ti to Cu, nearly all in tetrahedral semiconductors, were 0.2 eV from measured ones on average, but both in gaps of over 3.5 eV were 0.8 too high; formation energies were 0.5 eV off for Schottky and Frenkel pairs, nearly all in halides, and a like calculation of neutral oxygen vacancies was 0.8 eV off. All those tests but the oxygen vacancies' had VASP's energies for the supercells, and not our DFT code's. The cells weren't relaxed again in our DFT code, which would usually change the energies only slightly. A capture's relaxation and emission peak are more sensitive to that."}, "notes": ["Charges from +3 to −1 were calculated, in a supercell of 64 atoms whose images lie 9.8 Å apart. There, at one mean-value k-point, away from Γ, VASP relaxed 24 defect structures with PBEsol, and then, with r²SCAN, the best at each charge that the defect held. A relaxation stops, often at its first step in the second functional, once it is predicted to gain under 4 meV more in the first or 8 meV in the second, and that gain is counted. One that runs out of steps may have up to 50 meV left. The size correction (after Kumagai and Oba) uses a static permittivity of 11.3 to 12.5 by axis.", "Where Mn has a partly filled d or f shell, its levels are less sure, since r²SCAN misplaces such a shell.", "The remaining notes are on the crystal's structure and ground state.", "The gap in r²SCAN is typically 20 to 30% too narrow, by our tests."], "caution": "Some of these results are doubtful; see the notes after them.", "values": {"host_band_gap_eV": 2.02, "stable_charges": [2, 1, 0], "transition_levels": [{"charges": "+2/+1", "above_valence_band_eV": 0.5, "below_conduction_band_eV": 1.53}, {"charges": "+1/0", "above_valence_band_eV": 1.94, "below_conduction_band_eV": 0.09}], "formation_energy_with_fermi_level_at_valence_band_top_eV": {"+3": -0.62, "+2": -0.64, "+1": -0.14, "0": 1.79, "-1": 4.2}, "formation_energy_with_fermi_level_in_mid_gap_eV": 0.87, "growth_for_these_energies": {"chemical_potentials_from_elements_at_0_K_eV": {"Mn": -1.26, "Ge": -0.38}, "in_equilibrium_with": ["elemental Cd", "solid Ge₃N₄ from the Materials Project", "solid MnGeN₂ from our own calculations"]}, "unpaired_electrons": {"+2": 1, "+1": 2, "0": 3}, "capture_of_a_carrier": {"charge_before": 2, "captures": "electron", "zero_phonon_line_eV": 1.53, "relaxation_energy_eV": 0.33, "mean_phonon_energy_meV": 90, "huang_rhys_factor": null, "classical_barrier_to_nonradiative_capture_eV": null, "emission_peak_if_radiative_eV": 1.19, "emission_width_at_300_K_eV": 0.42}}, "structure": {"cell": {"a": 4.92, "c": 8.624}, "sites": [["Cd", "4a", 0, 0, 0], ["Ge", "4b", 0, 0, 0.5], ["N", "8d", 0.3186, 0.25, 0.125]], "relaxed_in": "r²SCAN", "starting_structure": "a calculated one from the Materials Project"}, "ground_state": {"method": "r²SCAN", "program": "our DFT code", "energy_above_hull_meV_per_atom": 10, "magnetic_order": "none"}, "notes_on_the_results": {"notes": ["Aligned by the mean electrostatic potential, HSE06's valence-band top lies 0.55 eV below r²SCAN's, and its conduction-band bottom 0.21 eV above r²SCAN's, whose gap is 1.27 eV with the supercell's settings. Unless it is said below, a deep level stays put while those edges move, so its depth changes by that edge's shift.", "The formation energies and levels are from single points in our DFT code with r²SCAN, at the same k-point, on the structures that VASP relaxed: the perfect cell's and the defect's at charges of +3, +2, +1, 0 and −1. The elements' energies are our DFT code's too, as the chemical potentials are. The structures, the spins, the orbitals that decide which states count and the relaxation that follows a capture are VASP's. So are r²SCAN's own gap and band edges above.", "No negative state was found to be stable in the gap (though the crossing (0/−1) lies only 0.38 eV inside the conduction band).", "At a charge of +2, with one unpaired electron and 80% of the atoms' spin on one Mn, it has 4 N at 1.75 Å, where Ge had 4 N at 1.86 Å. At a charge of +1, with two unpaired electrons and 89% of the atoms' spin on one Mn, it has 4 N at 1.79 Å, where Ge had 4 N at 1.86 Å. At a charge of 0, with three unpaired electrons and 87% of the atoms' spin on one Mn, it has 4 N at 1.83 to 1.87 Å, where Ge had 4 N at 1.86 Å.", "By these energies the crystal can't form from N₂ at 1000 K and 1 bar (−1.03 eV for N), so the growth that needs the least of that gas is taken, whether or not it is the best.", "At a charge of +2 the defect can capture an electron from the conduction-band bottom, which frees 1.53 eV. The atoms then move, by 0.8 amu^½ Å in mass-weighted distance, and give 0.33 eV to phonons, so the emission peaks at 1.19 eV. Of that relaxation, 0.14 eV is the correction for the cell's size, mostly for the ions' polarisation beyond it. The motion and its forces are only those within the cell. By the forces that set off that motion, the phonons' mean energy is 90 meV. That makes the band 0.41 eV wide at half its height in the cold, and 0.42 eV at 300 K. The classical barrier to capture and the Huang–Rhys factor are too sensitive to the small forces that were left on the initial structure to be given. Any error in HSE06's gap passes into these energies. Stiff modes rule the phonons' mean energy, so a Huang–Rhys factor made from it would be a lower bound. This isn't the light of a transition within Mn's own d or f shells, which wasn't calculated. In our tests in GaN, this method's emission peaks were 0.15 to 0.9 eV too low.", "With the Fermi level less than 0.32 eV above the valence-band top its energy is below zero, so it would form until it had pushed the Fermi level back.", "At a charge of +3, where it isn't stable, the last carriers may be the band's own, which only so small a cell holds near the defect. The level (+2/+1) lies inside r²SCAN's own valence band, and would leave the gap if it moved with that edge to HSE06's. Only the nearest neighbours are listed, so longer bonds may be left out.", "The remaining notes are on the crystal's structure and ground state.", "The crystal lies 10 meV per atom above another structure of this formula, one from the Materials Project in space group Pna2_1."]}, "run_times": {"this_property": ["Our DFT code, r²SCAN single point (8 atoms, 5×5×5 k-mesh): 8 s on 4 vCPUs (AMD EPYC).", "Our DFT code, HSE06 single point with band energies (8 atoms, 128 k-points, bands at 1 k-point): 18 s on 16 vCPUs (AMD EPYC).", "Our DFT code, r²SCAN single point with band energies (8 atoms, 6×6×6 k-mesh, bands at 4 k-points): 10 s on 4 vCPUs (AMD EPYC).", "Our DFT code, r²SCAN DFPT Γ-point phonons, permittivity and Born charges with their ground state (8 atoms, 200 k-points, 600-point k-mesh for the density and further k-points of its own for the field's response): 42 s on 16 vCPUs (AMD EPYC).", "pydefect, finite-size charge corrections, 26 runs: 2 to 3 s each on 4 vCPUs, summing to 65 s.", "Our DFT code, r²SCAN single point, 6 runs (64 atoms, 1 k-point): from 32 s to 83 s (spin-polarised) on 4 vCPUs (Intel Xeon), summing to 5.9 min.", "Its runs, timed or not, include those on the perfect crystal, and any on an element, but not those behind its hull of competing phases."]}}